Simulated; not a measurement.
{"formula": "Ba2NdBiO6", "space_group": "C2/m", "property": "surface energy and band edges", "of": {"face": "(1 1 -1)", "terminations": ["half a plane of O, with NdBiO2 at 0.32 Å beneath it as cut", "half a plane of O, with Ba2O at 1.84 Å beneath it as cut"]}, "method": {"name": "r²SCAN on a slab", "program": "our DFT code"}, "notes": ["The cut leaves half of one plane on each side, and a face that ends in a whole plane can have very different values.", "The cut breaks 14.4 Ba–O (2.71 to 3.33 Å), 3.9 Bi–O (2.11 Å) and 3.9 Nd–O (2.33 to 2.34 Å) bonds per nm², besides 2.6 Ba–O (3.40 Å) contacts, for the two new faces together.", "The slab's two sides differ, so its energy and stress are their means, and any pair of numbers is in the order of the terminations.", "The slab is bare and stoichiometric. A learned potential (PET-OMat) chose its cut.", "The values leave out spin–orbit coupling.", "The remaining notes are on the crystal's structure and ground state.", "Nd is calculated as trivalent, with its 4f electrons held in the core, so their moment and levels are left out. Its PAW file is pslibrary's, regenerated with an added f projector that was set by agreement with VASP.", "The gap in r²SCAN is usually too narrow, but the 4f levels that are left out, above all Pr's and Tb's, can really lie inside a wide gap, and make the real one narrower still.", "The ground state's values with spin–orbit coupling are our DFT code's without it, plus the changes that VASP finds in r²SCAN, since our DFT code can't add it with our PAW files that hold 4f electrons in the core."], "caution": "Some of these results are doubtful; see the notes after them.", "values": {"mean_surface_energy_J_per_m2": null, "ionisation_energy_eV": null, "electron_affinity_eV": null}, "structure": {"cell": {"a": 10.659, "b": 6.169, "c": 6.222, "beta": 125.24}, "sites": [["Ba", "4i", 0.2481, 0, 0.7413], ["Nd", "2a", 0, 0, 0], ["Bi", "2d", 0, 0.5, 0.5], ["O", "4i", 0.2638, 0, 0.1918], ["O", "8j", 0.0395, 0.2604, 0.3042]], "relaxed_in": "r²SCAN", "starting_structure": "a calculated one from the Materials Project", "slab": {"atoms": 100, "thickness_A": 21.9, "surface_cell": {"a": 8.71, "b": 8.76, "gamma": 89.7}}}, "ground_state": {"method": "r²SCAN", "program": "our DFT code", "energy_above_hull_meV_per_atom": 0, "magnetic_order_without_4f_moments": "none"}, "notes_on_the_results": {"notes": ["As cut, the slab has an electric field inside, from a polar cut or from charge that passes between its sides, and it wasn't relaxed. Another termination of this face needn't have one. Such a field tilts a slab's levels, and makes its energy depend on its thickness. So its figures are unreliable, and none is given as a value."], "on_the_method": {"known_error": "None applies, since it gives no value."}}, "run_times": {"this_property": ["The learned potential PET-OMat, first guess at the structure, which DFT may not use (10 atoms): 8 s on 4 vCPUs (AMD EPYC).", "The learned potential PET-OMat, screening and relaxations of candidate slabs, 3 runs (at most 128 atoms): from 99 s (1 face) to 8.0 min (12 faces) on 16 vCPUs (AMD EPYC), summing to 11 min.", "Our DFT code, r²SCAN single point, 18 runs: from 10 s (20 atoms, 54 k-points) to 10 min (100 atoms, 49 k-points, cell with vacuum) on 16 vCPUs (AMD EPYC), summing to 21 min.", "Our DFT code, r²SCAN single point, 6 runs: from 10 s (10 atoms, 80 k-points) to 22 s (30 atoms, 4 k-points, cell with vacuum) on 4 vCPUs (AMD EPYC), summing to 98 s.", "Our DFT code, r²SCAN relaxation in a fixed cell, 8 runs (cell with vacuum): from 20 s (30 atoms, 9 k-points, 6 steps) to 88 s (60 atoms, 6 k-points, 14 steps) on 16 vCPUs (AMD EPYC), summing to 6.4 min.", "Our DFT code, r²SCAN single point with band energies, 4 runs (cell with vacuum): from 53 s (50 atoms, 16 k-points, bands at 16 k-points) to 85 s (80 atoms, 8 k-points, bands at 17 k-points) on 16 vCPUs (AMD EPYC), summing to 4.7 min.", "Our DFT code, r²SCAN single point with band energies, 2 runs (10 atoms, bands at 1 k-point): 9 s (60 k-points) and 9 s (48 k-points) on 4 vCPUs (AMD EPYC).", "Our DFT code, HSE06 single point with band energies (10 atoms, 60 k-points, bands at 5 k-points): 79 s on 16 vCPUs (AMD EPYC).", "Our DFT code, HSE06 single point, 3 runs (4 k-points, cell with vacuum): from 5.4 min (30 atoms) to 1.8 h (60 atoms) on 16 vCPUs (AMD EPYC), summing to 2.0 h.", "Together these used 44 vCPU-hours.", "These runs were for 6 cuts of its faces together."]}}